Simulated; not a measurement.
{"formula": "Li3ErY2Te6", "space_group": "C2/m", "property": "relaxed structure and formation energy", "method": {"name": "r²SCAN+rVV10", "program": "our DFT code"}, "notes": ["A learned potential took the relaxation's first steps, and DFT finished it. No distortion of lower symmetry was looked for, except any that an order of spins or orbitals brings, so the crystal may be unstable against one.", "The values with spin–orbit coupling rest on a further run, with no atom moved. All the others leave it out. In our tests on six compounds, our DFT code and VASP differed by 0.01 eV per atom on average in the coupling's effect on the formation energy.", "The hull is built from a list of measured and predicted phases of these elements, in the same method. Most of those were relaxed by a learned potential and then loosely by DFT, which in a few left the potential's cell as it was.", "A label such as Li1 counts that element's sites, in the structure's order.", "The formation energy is relative to bcc Li, hcp Er (taken without spin, though weak 5d moments would lower that metal by about 20 meV per atom in r²SCAN with 4f frozen), hcp Y (ferromagnetic in r²SCAN+rVV10, unlike the real metal; the moments lower that metal by about 40 meV per Y atom) and trigonal Te.", "Our list of phases has no other structure of this formula, so none was compared.", "Er is calculated as trivalent, with its 4f electrons held in the core, so their moment and levels are left out. Its PAW file is pslibrary's, regenerated with an added f projector that was set by agreement with VASP.", "Holding 4f in the core leaves false steps in formation energy from one lanthanide to the next. The energy above the hull mostly cancels these steps. A frozen 4f shell overstates the lanthanides' contraction. In our r²SCAN tests against measured cells, insulators' volumes were typically 2% too large with Pr or Nd and 1 to 2% too small with Dy to Tm, against 0.5% too large with Y, La or Lu.", "The gap in r²SCAN+rVV10 is typically 20 to 30% too narrow, by our tests.", "With spin–orbit coupling a gap in r²SCAN+rVV10 is usually too narrow, so it needn't be nearer the real one than the gap without.", "Its values with spin–orbit coupling are our DFT code's without it, plus the changes that VASP finds in r²SCAN, since our DFT code can't add it with our PAW files that hold 4f electrons in the core."], "values": {"formation_energy_eV_per_atom": -1.525, "energy_above_hull_meV_per_atom": 0, "band_gap_eV": 1.26, "gap_is_direct": false, "least_direct_gap_eV": 1.9, "density_g_per_cm3": 5.55, "volume_Å3_per_atom": 28.21, "magnetic_order_without_4f_moments": "none", "formation_energy_with_spin_orbit_eV_per_atom": -1.512, "band_gap_with_spin_orbit_eV": 0.98, "least_direct_gap_with_spin_orbit_eV": 1.78, "dimensions_of_bonding": 3, "is_polar": false, "nearest_neighbours_Å": {"Li–Te": 3.02, "Er–Te": 3.05, "Y–Te": 3.07}, "neighbours": {"Li1": "6 Te (4 at 3.02 and 2 at 3.04 Å) [LiTe₆ octahedron]", "Li2": "6 Te (4 at 3.02 and 2 at 3.04 Å) [LiTe₆ octahedron]", "Er": "6 Te at 3.05 Å [ErTe₆ octahedron]", "Y": "6 Te at 3.07 Å [YTe₆ octahedron]", "Te1": "3 Li (2 at 3.02 and 1 at 3.04 Å), 1 Er at 3.05 Å and 2 Y at 3.07 Å", "Te2": "3 Li (2 at 3.02 and 1 at 3.04 Å), 1 Er at 3.05 Å and 2 Y at 3.07 Å"}, "lowest_mixture_of_other_formulas": [{"formula": "LiYTe2", "space_group": "R-3m", "share_of_atoms": 0.667, "formation_energy_eV_per_atom": -1.532, "structure_is_by_analogy": true}, {"formula": "LiErTe2", "space_group": "R-3m", "share_of_atoms": 0.333, "formation_energy_eV_per_atom": -1.51, "structure_is_by_analogy": true}], "energy_above_that_mixture_meV_per_atom": 0}, "structure": {"cell": {"a": 7.466, "b": 12.931, "c": 7.439, "beta": 109.5}, "sites": [["Li", "2a", 0, 0, 0], ["Li", "4g", 0, 0.3328, 0], ["Er", "2d", 0, 0.5, 0.5], ["Y", "4h", 0, 0.1666, 0.5], ["Te", "4i", 0.2539, 0, 0.7543], ["Te", "8j", 0.2499, 0.1654, 0.2455]], "relaxed_in": "r²SCAN+rVV10", "before_relaxation": {"source": "a calculated one from the Alexandria database", "space_group": "C2/m", "cell": {"a": 7.507, "b": 13.004, "c": 7.49, "beta": 109.53}, "sites": [["Li", "2a", 0, 0, 0], ["Li", "4g", 0, 0.3323, 0], ["Er", "2d", 0, 0.5, 0.5], ["Y", "4h", 0, 0.1665, 0.5], ["Te", "4i", 0.2539, 0, 0.7549], ["Te", "8j", 0.2494, 0.1656, 0.245]]}}, "notes_on_the_results": {"notes": ["Through its 6 Te, each Li shares edges with 6 Li, 2 Er and 4 Y, and corners with 2 Er and 4 Y. Through its 6 Te, Er shares edges with 6 Li and 6 Y, and corners with 6 Li. Through its 6 Te, Y shares edges with 6 Li, 3 Er and 3 Y, and corners with 6 Li.", "No moments survive from a start with parallel spins.", "The band gap is indirect, from Γ to the zone-boundary point k = (0.5, 0.5, −0.5). The least direct gap lies at a point near k = (0, 0.74, 0). Here k is in the reciprocal axes of the conventional cell.", "In VASP's r²SCAN, the gap with spin–orbit coupling is 1.01 eV, against 1.29 eV without it. Its band edges weren't searched for again with spin–orbit coupling, so its gap with that may be too wide."], "on_the_method": {"known_error": "On compounds with a large volume per atom in our tests, it missed measured formation enthalpies by 0.06 eV per atom and volumes by 1.7% on average. Its competing phases and elements may have used any of our builds. Put on one zero, their energies agreed within 0.13 meV per atom in nine of ten, but about one magnetic run in fifty ended in another state."}}, "run_times": {"relaxation_and_ground_state": ["The learned potential PET-OMat, first guess at the structure, which DFT may not use (12 atoms): 6 s on 4 vCPUs (AMD EPYC).", "Our DFT code, r²SCAN+rVV10 single point (12 atoms, 3×3×3 k-mesh, spin-polarised): 23 s on 4 vCPUs (Intel Xeon).", "Our DFT code, r²SCAN+rVV10 single point (12 atoms, 5×5×5 k-mesh): 8 s on 16 vCPUs (Intel Xeon).", "Our DFT code, r²SCAN+rVV10 relaxation (12 atoms, 3×3×3 k-mesh, 5 steps): 11 s on 16 vCPUs (Intel Xeon).", "Our DFT code, r²SCAN+rVV10 single point with band energies, 2 runs (12 atoms, 3×3×3 k-mesh): 4 s (bands at 28 k-points) and 13 s (bands at 77 k-points) on 16 vCPUs.", "Our DFT code, r²SCAN+rVV10 single point with band energies (12 atoms, 3×3×3 k-mesh, bands at 10 k-points): 30 s on 4 vCPUs (Intel Xeon)."]}}